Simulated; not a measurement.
{"material": "amorphous Ga₀.₇Y₀.₃O₁.₅ on 4H-SiC", "family": "amorphous insulators on GaN and silicon carbide", "design": {"channel": "4H-SiC", "host": "Ga", "guest": "Y", "share": 0.3, "nitrogen": 0}, "what": "one cell of amorphous Ga₀.₇Y₀.₃O₁.₅", "formula": "Ga32Y14O69", "method": "Quenched from the melt with the learned potential PET-MAD, which also gave the vibrations, and relaxed with its cell in r²SCAN (our DFT code). The gap with vibrations is from one snapshot, so its difference from the gap at rest is noisy. A gap is at Γ. It passes over one filled level for every 20 anions, and up to as many empty ones that are spread over fewer than ten atoms. The optical permittivity is from r²SCAN in VASP.", "check_against_measurements": {"summary": "Barriers for holes were compared with 18 photoemission values from three groups, mostly of simple oxides on GaN. A change of insulator within one group's values was 0.63 eV off, against 1.03 eV for predicting no change, but among the metal oxides alone it was hardly better than predicting no change. Barriers for electrons failed the same check (1.6 eV off, no better than no change), and oxynitrides, the interface's own dipole and the other properties are unchecked.", "properties": {"barrier for holes": {"bar": "missed, with an error in a change of 0.63 eV, where 0.5 was allowed and predicting no change gives 1.03", "least_change_taken_as_resolved": "0.65 eV"}}, "failed": {"barrier for electrons": "an error in a change of 1.63 eV, against a bar of 0.50 and 1.60 for predicting no change"}}, "known_limit": "Against 12 measured cases on GaN and SiC, ten of this method's conduction edges were within about 0.8 eV, as often high as low. MgO's was about 3 eV too low, and that of an oxide of Al and Ti 1.5 eV too high. So a change in the barrier for electrons between insulators was no better than predicting none.", "caveats": ["By our own rule, a cell is partly crystallised if its cations' strongest Bragg peak is over half a perfect crystal's. Glassy ones have 0.15 to 0.4 of it, and some lie between.", "The hybrid's gaps of these glasses can miss those of real films by about 2 eV either way. Silica's is 9.9 eV against a measured 8.9 (Afanas'ev and Stesmans, 2000), and MgO's barriers on GaN are 2.3 eV for holes and 0.1 for electrons, against a measured 1.2 and 2.8 (Supardan and colleagues, 2019)."], "quench_ps": 14.7, "partly_crystallised": false, "density_g_cm3": 4.799, "optical_permittivity_zz": 3.363, "gap_ev": {"r2scan": 3.318, "hse06": 4.435, "dielectric_dependent_pbe0": 5.643, "dielectric_dependent_pbe0_with_vibrations": 5.4}, "cations": {"Ga": {"anions_around": 4.125, "median_bond_angstrom": 1.855}, "Y": {"anions_around": 6.571, "median_bond_angstrom": 2.31}}, "largest_force_left_ev_angstrom": 0.052, "structure_from_learned_potential": {"lattice_angstrom": [[11.681, 0.0, 0.0], [0.0, 11.681, 0.0], [0.0, 0.0, 11.681]], "sites_fractional": [["O", 0.1185, 0.7197, 0.8538], ["Ga", 0.4812, 0.057, 0.8599], ["O", 0.6495, 0.2503, 0.0431], ["O", 0.9935, 0.7739, 0.6473], ["Ga", 0.0354, 0.9302, 0.6464], ["O", 0.628, 0.157, 0.3017], ["Y", 0.7772, 0.4338, 0.742], ["Y", 0.5071, 0.9237, 0.582], ["Ga", 0.5413, 0.8049, 0.8572], ["O", 0.3286, 0.5059, 0.5336], ["O", 0.3939, 0.3982, 0.7323], ["Ga", 0.8656, 0.9875, 0.8203], ["O", 0.8287, 0.3772, 0.9122], ["Y", 0.6289, 0.9459, 0.1387], ["O", 0.2049, 0.1897, 0.6127], ["Y", 0.2176, 0.3933, 0.6824], ["Ga", 0.8359, 0.2993, 0.5199], ["Ga", 0.1491, 0.2226, 0.465], ["O", 0.7155, 0.2652, 0.6258], ["Y", 0.4578, 0.5429, 0.8495], ["O", 0.1898, 0.8748, 0.26], ["O", 0.3171, 0.9151, 0.6541], ["O", 0.2105, 0.6851, 0.0793], ["O", 0.5234, 0.6109, 0.403], ["O", 0.8999, 0.4532, 0.1448], ["Y", 0.8281, 0.1963, 0.9778], ["O", 0.7417, 0.7498, 0.5508], ["O", 0.0644, 0.1348, 0.3679], ["Ga", 0.7407, 0.8955, 0.4433], ["O", 0.7722, 0.1153, 0.8025], ["O", 0.8049, 0.398, 0.4044], ["Ga", 0.922, 0.9589, 0.0659], ["O", 0.425, 0.3776, 0.9859], ["O", 0.2145, 0.4343, 0.0716], ["O", 0.7766, 0.0217, 0.0636], ["O", 0.2893, 0.2507, 0.3876], ["O", 0.0251, 0.5155, 0.9792], ["Ga", 0.6346, 0.6641, 0.625], ["Y", 0.2554, 0.8575, 0.8348], ["O", 0.8423, 0.1501, 0.4778], ["O", 0.0078, 0.0451, 0.1719], ["Ga", 0.352, 0.3983, 0.423], ["Ga", 0.5914, 0.2679, 0.1883], ["O", 0.1262, 0.3753, 0.5039], ["Ga", 0.7846, 0.7123, 0.8595], ["Ga", 0.7699, 0.1033, 0.6352], ["Y", 0.4486, 0.1361, 0.3791], ["O", 0.9476, 0.5937, 0.4672], ["O", 0.8962, 0.8529, 0.4367], ["O", 0.619, 0.8166, 0.9924], ["O", 0.0901, 0.3289, 0.2339], ["Ga", 0.6347, 0.6771, 0.0689], ["O", 0.4028, 0.7348, 0.8546], ["O", 0.6798, 0.0006, 0.5552], ["Ga", 0.8664, 0.5032, 0.9964], ["Ga", 0.5572, 0.3097, 0.9304], ["O", 0.7673, 0.625, 0.9947], ["O", 0.5328, 0.1963, 0.8242], ["O", 0.9175, 0.382, 0.6213], ["O", 0.7754, 0.9725, 0.301], ["Ga", 0.8138, 0.3796, 0.2484], ["Ga", 0.1548, 0.6027, 0.9554], ["O", 0.2974, 0.7479, 0.4431], ["Ga", 0.0513, 0.3947, 0.0904], ["Ga", 0.8996, 0.7253, 0.5262], ["O", 0.6555, 0.5101, 0.603], ["O", 0.584, 0.864, 0.406], ["O", 0.6403, 0.691, 0.7879], ["O", 0.8731, 0.6041, 0.7823], ["Y", 0.3586, 0.5888, 0.149], ["O", 0.9619, 0.0473, 0.9337], ["Y", 0.523, 0.2904, 0.6613], ["O", 0.1212, 0.9756, 0.7683], ["Ga", 0.0137, 0.1933, 0.217], ["Ga", 0.5555, 0.7384, 0.3181], ["O", 0.4449, 0.2332, 0.2154], ["Y", 0.2773, 0.3017, 0.1943], ["O", 0.8993, 0.0039, 0.6651], ["O", 0.1113, 0.9359, 0.5079], ["O", 0.5398, 0.9372, 0.7736], ["Ga", 0.2774, 0.3756, 0.9337], ["O", 0.6622, 0.7499, 0.2053], ["Ga", 0.3495, 0.0325, 0.0851], ["Ga", 0.2532, 0.8778, 0.5154], ["O", 0.6056, 0.4167, 0.8235], ["Ga", 0.0217, 0.6558, 0.7477], ["O", 0.5096, 0.5908, 0.0379], ["Ga", 0.3022, 0.0819, 0.6708], ["O", 0.3227, 0.0605, 0.8292], ["O", 0.1886, 0.287, 0.8446], ["O", 0.8508, 0.8471, 0.8792], ["O", 0.9942, 0.8306, 0.1166], ["Ga", 0.3964, 0.643, 0.5035], ["O", 0.0927, 0.537, 0.6754], ["O", 0.8518, 0.2243, 0.2309], ["Ga", 0.3426, 0.8722, 0.2999], ["O", 0.3518, 0.4611, 0.2799], ["O", 0.4881, 0.7225, 0.6079], ["O", 0.0108, 0.2477, 0.0372], ["O", 0.4896, 0.0207, 0.0114], ["Y", 0.6236, 0.4562, 0.421], ["O", 0.2652, 0.5246, 0.8705], ["O", 0.4952, 0.3294, 0.4647], ["Ga", 0.7775, 0.1236, 0.3335], ["O", 0.2574, 0.1582, 0.0693], ["O", 0.3625, 0.9651, 0.4335], ["Ga", 0.0173, 0.4826, 0.5442], ["O", 0.4181, 0.7481, 0.2355], ["O", 0.2353, 0.9301, 0.0156], ["O", 0.4451, 0.1168, 0.5977], ["Y", 0.1402, 0.1215, 0.9229], ["O", 0.4201, 0.9914, 0.2217], ["Y", 0.0235, 0.9454, 0.3326], ["Ga", 0.1502, 0.83, 0.1115], ["O", 0.6563, 0.4049, 0.2346]]}, "structure_after_r2scan": {"lattice_angstrom": [[11.746, -0.094, 0.003], [-0.094, 11.513, -0.261], [0.003, -0.261, 11.725]], "sites_fractional": [["O", 0.1202, 0.7236, 0.8557], ["Ga", 0.4845, 0.0617, 0.8603], ["O", 0.6476, 0.2526, 0.0398], ["O", 0.99, 0.7782, 0.648], ["Ga", 0.0382, 0.9354, 0.6427], ["O", 0.6269, 0.1398, 0.2808], ["Y", 0.7785, 0.4354, 0.7475], ["Y", 0.5074, 0.9245, 0.5817], ["Ga", 0.5433, 0.8082, 0.8562], ["O", 0.3375, 0.5014, 0.5411], ["O", 0.3933, 0.3944, 0.7336], ["Ga", 0.8674, 0.9881, 0.8174], ["O", 0.8293, 0.3772, 0.9141], ["Y", 0.6315, 0.9514, 0.143], ["O", 0.2074, 0.1877, 0.6137], ["Y", 0.2172, 0.3938, 0.6881], ["Ga", 0.8331, 0.2997, 0.5201], ["Ga", 0.1516, 0.2179, 0.468], ["O", 0.7198, 0.2631, 0.6322], ["Y", 0.4547, 0.5437, 0.8503], ["O", 0.1841, 0.8753, 0.2558], ["O", 0.3165, 0.9158, 0.6493], ["O", 0.2135, 0.6843, 0.0787], ["O", 0.5228, 0.6121, 0.4016], ["O", 0.8989, 0.4571, 0.1507], ["Y", 0.8281, 0.1969, 0.9833], ["O", 0.7419, 0.7405, 0.5418], ["O", 0.0647, 0.1347, 0.3647], ["Ga", 0.742, 0.8937, 0.443], ["O", 0.7703, 0.1127, 0.8081], ["O", 0.8019, 0.3982, 0.4079], ["Ga", 0.92, 0.9526, 0.0558], ["O", 0.4243, 0.3786, 0.9853], ["O", 0.2161, 0.4305, 0.0787], ["O", 0.7775, 0.0219, 0.0659], ["O", 0.2905, 0.2458, 0.3898], ["O", 0.0261, 0.5174, 0.9883], ["Ga", 0.6363, 0.6637, 0.6259], ["Y", 0.2594, 0.8584, 0.8288], ["O", 0.8364, 0.1496, 0.47], ["O", 0.0035, 0.0411, 0.1697], ["Ga", 0.3573, 0.3953, 0.4244], ["Ga", 0.5883, 0.2636, 0.1843], ["O", 0.1278, 0.3717, 0.5104], ["Ga", 0.7845, 0.7142, 0.8658], ["Ga", 0.7699, 0.1044, 0.6428], ["Y", 0.4493, 0.1326, 0.3754], ["O", 0.9574, 0.5911, 0.4659], ["O", 0.8962, 0.8511, 0.4367], ["O", 0.6218, 0.817, 0.9913], ["O", 0.0872, 0.3333, 0.2402], ["Ga", 0.6317, 0.6782, 0.0669], ["O", 0.4045, 0.7363, 0.8511], ["O", 0.6835, 0.9956, 0.5622], ["Ga", 0.8679, 0.5053, 0.0041], ["Ga", 0.559, 0.3159, 0.9302], ["O", 0.7663, 0.6252, 0.9961], ["O", 0.5361, 0.2001, 0.8194], ["O", 0.9166, 0.3865, 0.6217], ["O", 0.7783, 0.965, 0.3002], ["Ga", 0.8139, 0.3811, 0.2519], ["Ga", 0.1526, 0.6053, 0.9522], ["O", 0.2881, 0.7344, 0.4506], ["Ga", 0.0525, 0.3995, 0.0987], ["Ga", 0.9001, 0.7234, 0.5226], ["O", 0.6526, 0.5051, 0.6068], ["O", 0.5834, 0.8693, 0.4064], ["O", 0.6446, 0.6948, 0.7869], ["O", 0.8751, 0.6077, 0.7848], ["Y", 0.3545, 0.5818, 0.1485], ["O", 0.961, 0.0504, 0.9328], ["Y", 0.5259, 0.2941, 0.6594], ["O", 0.1231, 0.977, 0.7683], ["Ga", 0.012, 0.1936, 0.215], ["Ga", 0.5499, 0.7399, 0.3176], ["O", 0.4428, 0.235, 0.2185], ["Y", 0.2727, 0.2985, 0.2009], ["O", 0.9044, 0.0119, 0.6657], ["O", 0.1115, 0.938, 0.5041], ["O", 0.5408, 0.9381, 0.7729], ["Ga", 0.2764, 0.3716, 0.9388], ["O", 0.6557, 0.7524, 0.2054], ["Ga", 0.3503, 0.0349, 0.0793], ["Ga", 0.2508, 0.8745, 0.5104], ["O", 0.6062, 0.4242, 0.8271], ["Ga", 0.0204, 0.6632, 0.7473], ["O", 0.5046, 0.593, 0.0372], ["Ga", 0.3055, 0.0839, 0.6715], ["O", 0.3267, 0.0631, 0.8287], ["O", 0.1857, 0.2846, 0.8448], ["O", 0.8542, 0.8517, 0.8855], ["O", 0.994, 0.8243, 0.1013], ["Ga", 0.3968, 0.6424, 0.5048], ["O", 0.096, 0.5423, 0.6781], ["O", 0.8505, 0.2242, 0.2271], ["Ga", 0.3364, 0.8755, 0.2902], ["O", 0.3507, 0.461, 0.285], ["O", 0.4927, 0.7253, 0.608], ["O", 0.0114, 0.2494, 0.0421], ["O", 0.491, 0.0244, 0.0097], ["Y", 0.6232, 0.4594, 0.4218], ["O", 0.2629, 0.5201, 0.8743], ["O", 0.5005, 0.3249, 0.4615], ["Ga", 0.7769, 0.121, 0.3248], ["O", 0.2576, 0.1599, 0.0664], ["O", 0.3599, 0.9605, 0.4289], ["Ga", 0.021, 0.4823, 0.5468], ["O", 0.4124, 0.7458, 0.2391], ["O", 0.2361, 0.9288, 0.0113], ["O", 0.4465, 0.1176, 0.595], ["Y", 0.1388, 0.1206, 0.9211], ["O", 0.4133, 0.9941, 0.2167], ["Y", 0.0187, 0.945, 0.3294], ["Ga", 0.1486, 0.8298, 0.1045], ["O", 0.6571, 0.4012, 0.2381]]}, "run_times": ["r²SCAN and HSE06 on the channel's crystal in our DFT code (8 atoms): 8 s on 16 vCPUs (Intel Xeon).", "melt, quench and vibrations of the glass with PET-MAD, 6 runs (115 atoms): 2,493 to 2,581 s each on 4 vCPUs (AMD EPYC).", "r²SCAN relaxation of the glass in our DFT code, 6 runs (115 atoms): 159 to 598 s each on 16 vCPUs (AMD EPYC, Intel Xeon).", "levels of the glass in our DFT code, once with HSE06 and twice with dielectric-dependent PBE0, 6 runs (115 atoms): 374 to 650 s each on 16 vCPUs (AMD EPYC).", "melt and quench of the insulator on the channel with PET-MAD, 10 runs (290 atoms): 979 to 1,820 s each on 16 vCPUs (AMD EPYC, Intel Xeon).", "r²SCAN relaxation of the stack in our DFT code, 10 runs (386 atoms): 219 to 975 s each on 16 vCPUs (Intel Xeon)."]}